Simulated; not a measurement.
{"formula": "HgCl", "space_group": "I4/mmm", "property": "relaxed structure and ground state", "method": {"name": "PBE0", "program": "dft", "in_general": "The crystal is relaxed with density functional theory in a plane-wave PAW code, using PBE0, a hybrid functional with a quarter of exact exchange, with spin. DFT starts from a learned potential's guess (PET-MAD or PET-OMat) where that lies near the starting structure, and from the starting structure too where the guess goes far. A few collinear magnetic orders are tried wherever a moment survives, and the relaxation keeps the starting symmetry unless such an order lowers it. All this is at 0 K, for perfectly ordered crystals, without zero-point energy, spin–orbit coupling, a Hubbard U or long-range dispersion forces. Here r²SCAN relaxes each crystal first and searches its magnetic orders. PBE0 then relaxes it again on a coarser k-mesh, and its energy is corrected to the usual mesh by the change that r²SCAN shows between the two. In HSE06, where we tested it, that leaves an error of about 2 meV per atom in an insulator, and up to 20 in a metal. Where both functionals give a crystal no moments and a gap of over 0.15 eV, and r²SCAN shows that the coarser mesh displaces its structure, that is corrected in the same way."}, "values": {"volume_Å3_per_atom": 30.46, "density_g_per_cm3": 6.43, "formation_energy_eV_per_atom": -0.674, "band_gap_eV": 4.7, "least_direct_gap_eV": 5.0, "magnetic_order": "none"}, "structure": {"cell": {"a": 4.701, "c": 11.026}, "sites": [["Hg", "4e", 0, 0, 0.1164], ["Cl", "4e", 0, 0, 0.3345]], "relaxed_in": "PBE0", "starting_structure": "a measured one from the Crystallography Open Database", "before_relaxation": {"space_group": "I4/mmm", "cell": {"a": 4.479, "c": 10.905}, "sites": [["Hg", "4e", 0, 0, 0.119], ["Cl", "4e", 0, 0, 0.3356]]}}, "measured": ["Measured at an unlisted temperature: a = 4.479 Å and c = 10.905 Å (Calos et al., Zeitschrift für Kristallographie 187, 305, 1989; COD 9008395). The relaxed volume is 11.4% larger. In the measured cell, the relaxed fractional coordinates put every atom within 0.03 Å of its measured place."], "notes_on_the_results": {"notes": ["Relaxed HgCl: space group I4/mmm, 4 atoms in the primitive cell, 30.46 Å³ per atom, 6.43 g/cm³", "Neighbours: Hg has 1 Cl at 2.40 Å and 1 Hg at 2.57 Å (Cl–Hg–Hg 180°) [4 more Cl at 3.37 Å]. Cl has 1 Hg at 2.40 Å.", "The strongest bonds, judged by their lengths, form separate Hg₂Cl₂ groups, and the shortest contact between those is Hg–Cl at 3.37 Å.", "Formation energy: −0.674 eV per atom, from bcc Hg (space group Im-3m; PBE0 puts this form 18 meV per atom lower than α-Hg) and Cl₂ molecules.", "Magnetism: no moments.", "r²SCAN had relaxed the crystal to 28.24 Å³ per atom.", "Band gap (PBE0): 4.70 eV, indirect, from the zone-boundary point k = (0.5, 0, 0.5) to a point near k = (0, 0, 0.67). The least direct gap is 5.00 eV, at a point near k = (0.02, 0.02, 0.8). On this structure r²SCAN's gap is 3.33 eV, and its least direct gap is 3.72 eV. Here k is in the reciprocal axes of the conventional cell."]}, "run_times": {"this_calculation": ["r²SCAN single point, 3 runs (4 atoms): from 2 s (32 k-points) to 7 s (75 k-points, spin-polarised) on 4 vCPUs (Intel Xeon), summing to 14 s.", "r²SCAN relaxation, 2 runs (4 atoms): 17 s (75 k-points, 7 steps) and 36 s (400 k-points, 2 steps) on 4 vCPUs (Intel Xeon).", "PBE0 relaxation (4 atoms, 32 k-points, 7 steps): 34 s on 16 vCPUs (Intel Xeon).", "r²SCAN single point with band energies, 3 runs (4 atoms, 75 k-points): from 3 s (bands at 18 k-points) to 19 s (bands at 62 k-points) on 4 vCPUs (Intel Xeon), summing to 25 s.", "PBE0 single point with band energies (4 atoms, 75 k-points, bands at 4 k-points): 47 s on 16 vCPUs (Intel Xeon).", "Together these used 28 vCPU-minutes."]}}